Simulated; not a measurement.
{"material": "amorphous SiO₂/largely crystalline HfO₂ with an oxide layer of 50% Lu and 50% Nb", "family": "dipole layers between amorphous silica and largely crystalline hafnia", "design": {"dopant": "Nb", "codopant": "Lu", "share": 50}, "added_cations_1e14_per_cm2": {"Lu": 3.63, "Nb": 3.63}, "method": "Learned potentials made this structure. NEP89 quenched the two films, and PET-MAD relaxed them, and then, with every mass set to 25 u, melted the middle of the stack at 5000 K, held it at 3200 K for 4.5 ps, cooled it to 1400 K in 9 ps and then to 100 K, and relaxed it. r²SCAN at 500 eV (PAW, Γ point, dipole correction) then relaxed it for up to 12 steps, towards 0.12 eV/Å. Atoms tagged 0 stayed where the potentials put them, and those tagged 2 moved as one body. The undoped stacks' and crystalline oxides' values were calculated beforehand in the DFT code, with the same PAW files. A threshold shift is the vacuum step of a blank, which is the same stack with a layer of HfO₂, less this stack's.", "check_against_measurements": "This method missed its check: for six elements, differences between mean shifts were 0.32 V off, where 0.25 was allowed and predicting no change gives 0.44. That supports a large change's direction, and not its size. The other quantities are unchecked. No measured shift was compared for Lu. No measured shift was compared for Nb.", "limits": "There is no silicon channel, gate metal or fixed charge, and the layer was put at the interface by hand. The potentials have no explicit long-range electrostatics. PET-MAD's energies favour large dipoles more than r²SCAN's do, so it probably exaggerates differences between layers. The slab's free faces can set its gap. The melt's height is fixed by an assumed volume for each oxide, which the added thickness mostly repeats.", "note": "This is one small glass. Its step scatters from glass to glass by 0.6 to 1.2 V, depending on the layer, so only the mean of many is a prediction. A state's shares are as the DFT code divides it among the atoms, and another division would give other shares.", "zero_of_the_shifts": "The blank only adds HfO₂ to HfO₂, which should shift nothing, yet its vacuum step lies 0.26 ± 0.05 V from that of the stack with no layer, for an unknown cause. So the zero of these shifts is unsure by about that much, and those from the blank were mostly more negative than the measured ones.", "threshold_shift_of_all_cells_V": {"mean": 0.104, "standard_error": 0.074, "cells": 128, "mean_from_the_stack_with_no_layer": 0.369}, "r2SCAN": {"vacuum_step_hafnia_less_silica_eV": -1.958, "slab_gap_eV": 3.478, "highest_filled_state_shares": {"O": 0.87, "Si": 0.01, "Hf": 0.01, "Nb": 0.0, "Lu": 0.1}, "lowest_empty_state_shares": {"O": 0.34, "Si": 0.0, "Hf": 0.06, "Nb": 0.59, "Lu": 0.01}, "threshold_shift_V": 0.54, "largest_force_left_eV_per_angstrom": 0.075, "dopants": {"Lu": {"effective_coordination_number": 5.53, "oxygen_bond_angstrom": 2.224, "share_of_its_oxygens_on_Si": 0.25, "share_of_its_oxygens_on_Hf": 0.56}, "Nb": {"effective_coordination_number": 4.8, "oxygen_bond_angstrom": 1.933, "share_of_its_oxygens_on_Si": 0.16, "share_of_its_oxygens_on_Hf": 0.53}}, "Si_O_Si_bridges": 44, "oxygens_on_one_Si": 8, "O_O_bonds": 0}, "structure_from_the_learned_potentials": {"cell_angstrom": [10.5, 10.5, 30.0], "elements": "O O O O O O Si O O O O O Si Si O O Si O O Si O O Si Si O O O Si O Si Si O O O O O Si O O O Si O O Si Si Si O Si Si Si Si Si O O Si Si O O O O O Si O O Si O O O O O O O Hf O Hf Hf O Hf Hf Hf O Hf O O O O O O O Hf Hf O Hf Hf O O O O Hf O O O Hf O O O O Hf O O O O O Hf O O O Hf Hf Hf O Hf O O O Hf Hf O O O O O O O O O O Hf Hf O O O Hf O Nb O O O O O Lu O O Nb Lu O O O Nb O O O O Nb O Lu Lu O", "tags": "110111010000111101000011111101010110011010100010111110011111100110000001211121212222122121212111212211212112111221112111122221221122122221211122111111111111111111111111", "positions_angstrom": [[7.977, 5.624, 13.342], [1.811, 3.081, 17.244], [5.738, 10.232, 6.543], [5.351, 6.386, 13.695], [5.36, 0.941, 13.126], [4.672, 1.555, 10.655], [6.43, 6.566, 7.772], [2.387, 10.339, 13.378], [1.25, 0.537, 7.656], [0.655, 1.933, 5.536], [3.642, 8.702, 6.981], [6.142, 5.999, 9.293], [8.15, 2.764, 11.037], [4.953, 6.551, 10.275], [10.065, 1.302, 9.29], [5.692, 8.916, 13.806], [0.728, 7.141, 8.172], [2.226, 1.785, 9.718], [9.621, 7.134, 5.626], [8.644, 1.46, 8.511], [10.139, 5.967, 7.93], [3.02, 0.403, 5.863], [3.368, 4.471, 12.191], [9.011, 10.43, 11.935], [3.498, 8.095, 12.665], [0.931, 3.011, 14.308], [9.523, 9.377, 10.775], [1.298, 4.198, 13.292], [0.461, 9.756, 5.431], [5.04, 7.738, 12.872], [0.999, 1.764, 8.693], [4.075, 5.418, 11.068], [2.16, 6.698, 7.52], [0.792, 7.466, 9.745], [8.877, 4.196, 11.291], [4.944, 6.432, 7.057], [1.363, 0.512, 6.04], [7.835, 2.503, 9.46], [2.939, 9.246, 15.817], [7.773, 0.113, 8.285], [3.487, 0.764, 9.898], [8.379, 9.39, 6.114], [1.101, 8.449, 12.036], [7.14, 9.61, 7.171], [4.124, 10.233, 6.921], [3.674, 7.267, 7.692], [7.442, 10.067, 12.262], [10.28, 2.947, 6.521], [2.481, 9.25, 12.18], [2.337, 0.015, 14.97], [5.291, 2.133, 12.034], [9.2, 5.446, 12.284], [0.878, 0.303, 15.629], [0.056, 8.493, 7.577], [9.87, 8.713, 6.124], [6.474, 10.34, 13.531], [9.45, 6.843, 11.501], [0.02, 5.159, 13.151], [2.694, 5.082, 13.578], [8.601, 6.337, 18.08], [6.742, 2.782, 11.811], [9.252, 5.818, 6.574], [8.962, 2.128, 7.059], [5.642, 7.529, 11.374], [10.435, 8.037, 11.001], [9.746, 4.379, 5.93], [3.961, 7.389, 9.287], [6.796, 8.162, 7.835], [7.65, 5.815, 6.979], [4.055, 0.388, 8.414], [0.745, 3.134, 7.836], [2.99, 10.006, 10.82], [5.232, 6.689, 23.039], [3.661, 2.398, 19.157], [3.312, 0.501, 20.065], [8.259, 4.373, 17.631], [5.231, 2.805, 24.512], [6.912, 9.406, 20.62], [3.481, 4.101, 24.142], [0.267, 2.421, 16.083], [1.732, 2.806, 24.515], [6.983, 9.352, 24.14], [10.482, 0.322, 22.754], [6.981, 2.851, 22.558], [4.623, 9.452, 20.424], [5.234, 8.057, 24.51], [5.231, 10.498, 24.564], [9.899, 9.093, 18.827], [3.48, 2.85, 22.558], [1.609, 5.027, 18.372], [3.482, 9.352, 24.14], [8.899, 9.499, 21.022], [6.979, 4.101, 24.142], [10.21, 3.281, 20.274], [1.789, 6.856, 20.986], [1.645, 4.058, 20.268], [3.482, 0.323, 22.751], [4.562, 3.556, 16.848], [8.73, 6.688, 23.04], [10.485, 8.102, 22.554], [3.601, 5.373, 19.215], [8.828, 1.718, 20.991], [10.482, 9.349, 24.141], [7.149, 9.248, 17.175], [3.483, 5.574, 22.753], [3.579, 8.107, 18.304], [7.004, 0.492, 19.449], [1.731, 6.687, 23.038], [5.061, 1.612, 20.972], [0.899, 6.922, 18.619], [5.029, 0.663, 17.12], [8.732, 8.056, 24.511], [8.731, 10.498, 24.569], [6.932, 2.453, 20.267], [1.66, 1.283, 20.974], [10.199, 4.37, 18.585], [10.483, 2.849, 22.56], [10.364, 0.201, 20.287], [0.004, 7.676, 20.35], [3.753, 3.733, 20.595], [2.64, 0.352, 18.166], [5.233, 1.438, 23.04], [3.483, 8.101, 22.556], [1.731, 5.247, 24.566], [5.231, 5.247, 24.567], [6.995, 5.902, 20.192], [1.732, 1.438, 23.042], [8.733, 2.807, 24.515], [8.882, 6.617, 20.925], [5.684, 4.166, 20.62], [8.728, 5.247, 24.568], [6.98, 5.574, 22.753], [2.809, 5.665, 16.857], [6.985, 8.102, 22.555], [1.731, 8.056, 24.509], [6.984, 0.326, 22.752], [1.733, 10.497, 24.568], [3.558, 7.669, 20.262], [10.481, 4.101, 24.144], [5.291, 6.846, 16.27], [5.24, 6.78, 20.942], [8.244, 4.144, 20.134], [8.734, 1.439, 23.043], [10.479, 5.574, 22.754], [3.575, 1.94, 17.142], [4.401, 3.321, 12.629], [7.232, 0.209, 14.892], [3.124, 1.389, 15.399], [6.915, 4.726, 15.988], [10.093, 8.451, 16.451], [9.343, 10.012, 15.145], [6.23, 5.421, 18.432], [10.364, 1.713, 19.048], [4.606, 5.411, 17.301], [4.847, 8.917, 16.783], [9.022, 1.525, 11.607], [9.446, 3.855, 16.185], [1.913, 3.771, 11.793], [6.902, 6.132, 14.824], [9.17, 1.172, 16.446], [7.166, 2.778, 18.246], [7.939, 7.435, 15.579], [7.14, 7.924, 19.412], [8.58, 8.088, 17.543], [9.891, 10.209, 13.231], [1.509, 8.913, 17.643], [7.182, 0.932, 17.172], [1.573, 9.338, 20.088]]}, "structure_after_r2SCAN": {"cell_angstrom": [10.5, 10.5, 30.0], "elements": "O O O O O O Si O O O O O Si Si O O Si O O Si O O Si Si O O O Si O Si Si O O O O O Si O O O Si O O Si Si Si O Si Si Si Si Si O O Si Si O O O O O Si O O Si O O O O O O O Hf O Hf Hf O Hf Hf Hf O Hf O O O O O O O Hf Hf O Hf Hf O O O O Hf O O O Hf O O O O Hf O O O O O Hf O O O Hf Hf Hf O Hf O O O Hf Hf O O O O O O O O O O Hf Hf O O O Hf O Nb O O O O O Lu O O Nb Lu O O O Nb O O O O Nb O Lu Lu O", "tags": "110111010000111101000011111101010110011010100010111110011111100110000001211121212222122121212111212211212112111221112111122221221122122221211122111111111111111111111111", "positions_angstrom": [[8.081, 5.789, 13.319], [2.076, 3.197, 17.185], [5.738, 10.232, 6.543], [5.48, 6.448, 13.727], [5.433, 0.956, 13.105], [4.679, 1.573, 10.65], [6.43, 6.566, 7.772], [2.499, 10.408, 13.35], [1.25, 0.537, 7.656], [0.655, 1.933, 5.536], [3.642, 8.702, 6.981], [6.142, 5.999, 9.293], [8.171, 2.825, 11.014], [4.978, 6.585, 10.276], [10.066, 1.299, 9.284], [5.828, 8.953, 13.796], [0.728, 7.141, 8.172], [2.223, 1.769, 9.721], [9.621, 7.134, 5.626], [8.644, 1.46, 8.511], [10.139, 5.967, 7.93], [3.02, 0.403, 5.863], [3.421, 4.487, 12.179], [9.118, 10.522, 11.924], [3.579, 8.137, 12.718], [1.043, 3.003, 14.246], [9.633, 9.457, 10.777], [1.352, 4.207, 13.229], [0.461, 9.756, 5.431], [5.126, 7.772, 12.883], [0.999, 1.764, 8.693], [4.135, 5.449, 11.087], [2.16, 6.698, 7.52], [0.846, 7.504, 9.732], [8.858, 4.278, 11.251], [4.944, 6.432, 7.057], [1.363, 0.512, 6.04], [7.851, 2.526, 9.446], [3.196, 9.366, 15.766], [7.773, 0.113, 8.285], [3.501, 0.769, 9.895], [8.379, 9.39, 6.114], [1.182, 8.471, 12.047], [7.14, 9.61, 7.171], [4.124, 10.233, 6.921], [3.674, 7.267, 7.692], [7.556, 10.125, 12.248], [10.28, 2.947, 6.521], [2.562, 9.275, 12.189], [2.526, 0.112, 14.939], [5.322, 2.15, 12.017], [9.256, 5.51, 12.236], [1.075, 0.328, 15.639], [0.056, 8.493, 7.577], [9.87, 8.713, 6.124], [6.584, 10.396, 13.511], [9.53, 6.907, 11.473], [0.06, 5.14, 13.093], [2.728, 5.1, 13.55], [8.91, 6.478, 18.037], [6.762, 2.812, 11.782], [9.252, 5.818, 6.574], [8.962, 2.128, 7.059], [5.673, 7.58, 11.36], [10.518, 8.1, 10.991], [9.746, 4.379, 5.93], [3.961, 7.389, 9.287], [6.796, 8.162, 7.835], [7.65, 5.815, 6.979], [4.055, 0.388, 8.414], [0.745, 3.134, 7.836], [3.046, 9.992, 10.806], [5.56, 6.862, 23.013], [3.956, 2.534, 19.097], [3.594, 0.641, 20.005], [8.565, 4.528, 17.588], [5.559, 2.978, 24.486], [7.231, 9.559, 20.606], [3.809, 4.274, 24.116], [0.489, 2.462, 16.055], [2.06, 2.978, 24.489], [7.311, 9.525, 24.114], [10.81, 0.495, 22.728], [7.309, 3.024, 22.532], [4.942, 9.626, 20.386], [5.562, 8.23, 24.484], [5.559, 10.67, 24.538], [10.245, 9.265, 18.829], [3.808, 3.023, 22.532], [1.918, 5.183, 18.345], [3.81, 9.524, 24.114], [9.206, 9.691, 21.019], [7.307, 4.274, 24.116], [10.543, 3.438, 20.236], [2.12, 7.013, 20.966], [1.972, 4.212, 20.232], [3.81, 0.496, 22.724], [4.868, 3.681, 16.818], [9.058, 6.86, 23.014], [10.813, 8.275, 22.528], [3.926, 5.507, 19.177], [9.165, 1.883, 20.963], [10.81, 9.522, 24.115], [7.454, 9.434, 17.179], [3.811, 5.747, 22.727], [3.897, 8.273, 18.268], [7.3, 0.657, 19.447], [2.059, 6.86, 23.012], [5.354, 1.807, 20.94], [1.222, 7.075, 18.601], [5.254, 0.799, 17.061], [9.06, 8.229, 24.485], [9.059, 10.671, 24.543], [7.255, 2.62, 20.246], [1.968, 1.461, 20.939], [10.513, 4.54, 18.57], [10.81, 3.022, 22.534], [10.672, 0.361, 20.241], [0.345, 7.841, 20.331], [4.082, 3.849, 20.555], [2.881, 0.513, 18.125], [5.561, 1.611, 23.014], [3.811, 8.273, 22.53], [2.059, 5.42, 24.539], [5.559, 5.42, 24.541], [7.318, 6.05, 20.172], [2.059, 1.61, 23.016], [9.061, 2.98, 24.489], [9.216, 6.794, 20.906], [6.001, 4.33, 20.603], [9.056, 5.42, 24.542], [7.308, 5.746, 22.726], [3.124, 5.785, 16.83], [7.313, 8.275, 22.529], [2.059, 8.229, 24.483], [7.312, 0.498, 22.726], [2.06, 10.67, 24.542], [3.877, 7.844, 20.221], [10.808, 4.274, 24.118], [5.581, 6.999, 16.277], [5.573, 6.97, 20.91], [8.562, 4.312, 20.129], [9.062, 1.612, 23.017], [10.807, 5.746, 22.728], [3.795, 2.103, 17.082], [4.435, 3.328, 12.632], [7.345, 0.283, 14.865], [3.292, 1.5, 15.356], [7.212, 4.926, 15.974], [10.364, 8.561, 16.477], [9.468, 10.041, 15.123], [6.541, 5.573, 18.424], [10.658, 1.872, 18.992], [4.915, 5.53, 17.297], [5.118, 9.082, 16.701], [9.08, 1.62, 11.6], [9.735, 3.94, 16.177], [1.978, 3.796, 11.739], [7.096, 6.345, 14.831], [9.36, 1.257, 16.375], [7.493, 2.941, 18.236], [8.177, 7.672, 15.53], [7.503, 8.096, 19.382], [8.855, 8.244, 17.564], [10.014, 10.327, 13.216], [1.794, 9.053, 17.581], [7.392, 1.101, 17.148], [1.938, 9.5, 20.087]]}, "run_times": ["melt and quench of 2 cells with the learned potential PET-MAD, 64 runs (168 atoms): 2,389 to 7,216 s each on 4 vCPUs (AMD EPYC, Intel Xeon).", "r²SCAN relaxation, 128 runs (168 atoms): 129 to 948 s each on 16 vCPUs (AMD EPYC, Intel Xeon).", "HSE06 single point, 4 runs (168 atoms): 418 to 875 s each on 16 vCPUs (AMD EPYC, Intel Xeon)."]}